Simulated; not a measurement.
{"formula": "AgSb4", "space_group": "P2_1/c", "property": "orbital make-up of the electronic states", "method": {"name": "r²SCAN+rVV10, with Löwdin's projections of the states", "program": "our DFT code", "known_error": "In our tests on 61 crystals, our DFT code and VASP agreed within 0.05 eV on a centre and 1 point on a share nine times in ten, but another choice of orbitals often changes a share by 10 to 60% of itself, and typically moves a centre by 0.1 eV, or by 0.3 for an early metal's d and 0.7 for a metal's p."}, "notes": ["Our DFT code projects the states on free atoms' orbitals, made orthogonal by Löwdin's method, and our own script averages over energy, so counts and shares are approximate.", "A shell's centre is the mean energy of the middle 80% of its filled states, over all its element's atoms, and its marks are the means around their 10% and 90% points. Its count includes its share of the bonds, so a formally empty shell has one too.", "Energies are from the Fermi level, and states are counted down to −12 eV, or −17 for Sb 5s and Sb 5p. A shell may have gaps between its marks, so its centre is a mean and needn't be a level. Weight in a distant band can pull a mark far out, and the centre too.", "Densities of states are of both spins, and are converged to about 5%, except beside narrow peaks and in dips. Those at the Fermi level are averaged over about 0.1 eV, so beside a steep edge they take in its tail.", "The rest of the states lies in shells that aren't named, such as most elements' outer s, or in no orbital, as between the atoms. Most metals' empty p shells aren't projected on, so their neighbours' counts and shares take in part of that weight.", "These states are calculated without spin–orbit coupling, which would split Sb 5p."], "structure": {"cell": {"a": 5.976, "b": 5.999, "c": 8.319, "beta": 99.95}, "sites": [["Ag", "2a", 0, 0, 0], ["Sb", "4e", 0.1979, 0.1916, 0.7478], ["Sb", "4e", 0.3759, 0.6613, 0.0755]], "relaxed_in": "r²SCAN+rVV10", "starting_structure": "a calculated one from the Alexandria database"}, "values": {"filled_shells": {"Ag 4d": {"electrons_per_atom": 9.8, "centre_eV": -5.07, "lower_mark_eV": -5.6, "upper_mark_eV": -4.0}, "Sb 5s": {"electrons_per_atom": 1.8, "centre_eV": -9.33, "lower_mark_eV": -11.9, "upper_mark_eV": -4.0}, "Sb 5p": {"electrons_per_atom": 3.3, "centre_eV": -3.12, "lower_mark_eV": -7.3, "upper_mark_eV": -0.9}}, "states_at_the_fermi_level_per_eV_per_atom": 0.33, "mean_states_per_eV_per_atom_in_ranges_from_the_fermi_level": {"−1.5 to 0 eV": 0.4, "−0.3 to 0 eV": 0.31, "0 to 0.3 eV": 0.34, "0 to 1.5 eV": 0.38}, "shares_at_the_fermi_level_percent": {"Sb 5p": 78, "Sb 5s": 10, "Ag 4d": 7, "the rest": 5}, "states_at_the_fermi_level_per_eV_per_atom_of_its_element": {"Ag 4d": 0.11, "Sb 5s": 0.041, "Sb 5p": 0.32}}, "ground_state": {"method": "r²SCAN+rVV10", "program": "our DFT code", "energy_above_hull_meV_per_atom": 95, "magnetic_order": "none"}, "notes_on_the_results": {"notes": ["Within 1.5 eV of the Fermi level the density of states, per eV and atom and averaged over about 0.1 eV, is highest (0.62) at +1.35 eV. Within 1.5 eV of the Fermi level it is lowest (0.24) at +0.85 eV."]}, "run_times": {"this_property": ["Our DFT code, r²SCAN+rVV10 single point with density of states (10 atoms, 180 k-points, 968-point k-mesh for the density of states): 30 s on 16 vCPUs (AMD EPYC)."]}}